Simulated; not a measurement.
{"series": "Loss of OtBu from Sb(OtBu)Z2 as a radical, in the gas", "what_changes": "the ligand Z, which stays", "about": "These values are gathered from the members' own records, and the series may have further members that aren't given here. A pair of members is compared in the methods that have both. The methods disagree on it if two put it in opposite orders, each by more than any stated margin, and it's otherwise too close to tell if one is within that margin. Signs are counted likewise. A percentage is null where the mean size is within the margin. Agreement between methods doesn't show that they're right.", "quantities": [{"quantity": "the reaction's enthalpy at 298 K, in kJ/mol", "methods_and_checks": ["Single points, in Gaussian bases, on PBE0-D3(BJ) structures, with shared vibrational and spin–orbit terms. CCSD(T) is in a triple-zeta basis, with MP2's correction to quadruple zeta. A member may never have been made. The check that follows covers only the members that are marked as within it. On 36 measured main-group bond enthalpies (nearly all to H, halogens or alkyls, and none of them to Ga or In), ωB97M-V is off by a mean of 10 kJ/mol (3.1%), and passes the marks that were set beforehand."], "members": [{"member": "SbH2(OtBu) (Z = H)", "ωB97M-V": 265.0, "PBE0-D3(BJ)": 254.7, "r²SCAN-D4": 248.3, "ωB97M(2)": 275.5, "CCSD(T)": 273.6}, {"member": "SbCl2(OtBu) (Z = Cl)", "ωB97M-V": 300.5, "PBE0-D3(BJ)": 289.0, "r²SCAN-D4": 286.4, "ωB97M(2)": 313.4, "CCSD(T)": 311.1}, {"member": "Sb(OtBu)3 (Z = OtBu, tert-butoxo)", "ωB97M-V": 322.1, "PBE0-D3(BJ)": 305.4, "r²SCAN-D4": 303.5, "ωB97M(2)": 330.7, "CCSD(T)": 330.8}], "agreement": {"margin": 4.0, "all methods": {"on_each_member's_sign": {"agree": 3, "disagree": 0}, "on_each_pair's_order": {"agree": 3, "disagree": 0}}, "PBE0-D3(BJ) against ωB97M-V": {"on_each_member's_sign": {"agree": 3, "disagree": 0}, "on_each_pair's_order": {"agree": 3, "disagree": 0}, "mean_difference": -12.8, "mean_absolute_difference_as_percent_of_the_mean_size": 4.3, "mean_absolute_difference_in_changes_between_members_as_percent_of_their_mean_size": 11.2}, "r²SCAN-D4 against ωB97M-V": {"on_each_member's_sign": {"agree": 3, "disagree": 0}, "on_each_pair's_order": {"agree": 3, "disagree": 0}, "mean_difference": -16.5, "mean_absolute_difference_as_percent_of_the_mean_size": 5.6, "mean_absolute_difference_in_changes_between_members_as_percent_of_their_mean_size": 7.9}, "ωB97M(2) against ωB97M-V": {"on_each_member's_sign": {"agree": 3, "disagree": 0}, "on_each_pair's_order": {"agree": 3, "disagree": 0}, "mean_difference": 10.7, "mean_absolute_difference_as_percent_of_the_mean_size": 3.6, "mean_absolute_difference_in_changes_between_members_as_percent_of_their_mean_size": 7.5}, "CCSD(T) against ωB97M-V": {"on_each_member's_sign": {"agree": 3, "disagree": 0}, "on_each_pair's_order": {"agree": 3, "disagree": 0}, "mean_difference": 9.3, "mean_absolute_difference_as_percent_of_the_mean_size": 3.1, "mean_absolute_difference_in_changes_between_members_as_percent_of_their_mean_size": 3.5}}}, {"quantity": "the length of the bond that breaks, in Å", "methods_and_checks": ["Relaxed in PBE0-D3(BJ), in the DFT code. On 33 measured gas-phase bond lengths, PBE0-D3(BJ) is off by a mean of 0.009 Å (0.5%), and passes the marks that were set beforehand."], "members": [{"member": "SbH2(OtBu) (Z = H)", "PBE0-D3(BJ)": 1.959}, {"member": "SbCl2(OtBu) (Z = Cl)", "PBE0-D3(BJ)": 1.913}, {"member": "Sb(OtBu)3 (Z = OtBu, tert-butoxo)", "PBE0-D3(BJ)": 1.968}]}]}